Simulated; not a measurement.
{"series": "Ions by the loss of X from AlBrX, in the gas", "what_changes": "the ligand X", "about": "These values are gathered from the members' own records, and the series may have further members that aren't given here. A pair of members is compared in the methods that have both. The methods disagree on it if two put it in opposite orders, each by more than any stated margin, and it's otherwise too close to tell if one is within that margin. Signs are counted likewise. A percentage is null where the mean size is within the margin. Agreement between methods doesn't show that they're right.", "quantities": [{"quantity": "the threshold at 0 K of dissociative attachment, with the electron on what is lost, in eV", "methods_and_checks": ["A threshold is the least energy that an electron has to bring for the parts at rest, with no barrier or resonance calculated, and a negative one means that the step gives out energy. Single points in PySCF, in a triple-zeta basis with diffuse functions (quadruple zeta for CCSD(T)), on ωB97X-D3(BJ) structures, with a shared spin–orbit shift and, unless the value is vertical, zero-point energy. A member may never have been made. Each ion has the lowest form that any start reached. Other isomers weren't searched for, and may lie lower. Thresholds of attachment aren't checked against measurements."], "members": [{"member": "e⁻ + AlHBr → AlBr + H⁻ (X = H)", "ωB97M-V": 0.6, "PBE0-D3(BJ)": 0.97, "r²SCAN-D4": 1.08, "B2GP-PLYP-D3(BJ)": 0.97, "CCSD(T)": 0.78}, {"member": "e⁻ + AlMeBr → AlBr + CH3⁻ (X = Me)", "ωB97M-V": 1.29, "PBE0-D3(BJ)": 1.65, "r²SCAN-D4": 1.74, "B2GP-PLYP-D3(BJ)": 1.49, "CCSD(T)": 1.38}, {"member": "e⁻ + AlFBr → AlBr + F⁻ (X = F)", "ωB97M-V": 1.12, "PBE0-D3(BJ)": 1.4, "r²SCAN-D4": 1.63, "B2GP-PLYP-D3(BJ)": 1.3, "CCSD(T)": 1.31}, {"member": "e⁻ + AlClBr → AlBr + Cl⁻ (X = Cl)", "ωB97M-V": -0.71, "PBE0-D3(BJ)": -0.39, "r²SCAN-D4": -0.22, "B2GP-PLYP-D3(BJ)": -0.5, "CCSD(T)": -0.55}, {"member": "e⁻ + AlBr2 → AlBr + Br⁻ (X = Br)", "ωB97M-V": -1.1, "PBE0-D3(BJ)": -0.77, "r²SCAN-D4": -0.61, "B2GP-PLYP-D3(BJ)": -0.87, "CCSD(T)": -0.96}, {"member": "e⁻ + AlBrI → AlBr + I⁻ (X = I)", "ωB97M-V": -1.56, "PBE0-D3(BJ)": -1.19, "r²SCAN-D4": -1.07, "B2GP-PLYP-D3(BJ)": -1.27, "CCSD(T)": -1.42}], "agreement": {"margin": 0.05, "all methods": {"on_each_member's_sign": {"agree": 6, "disagree": 0}, "on_each_pair's_order": {"agree": 15, "disagree": 0}}, "PBE0-D3(BJ) against ωB97M-V": {"on_each_member's_sign": {"agree": 6, "disagree": 0}, "on_each_pair's_order": {"agree": 15, "disagree": 0}, "mean_difference": 0.338, "mean_absolute_difference_as_percent_of_the_mean_size": 31.8, "mean_absolute_difference_in_changes_between_members_as_percent_of_their_mean_size": 2.8}, "r²SCAN-D4 against ωB97M-V": {"on_each_member's_sign": {"agree": 6, "disagree": 0}, "on_each_pair's_order": {"agree": 15, "disagree": 0}, "mean_difference": 0.485, "mean_absolute_difference_as_percent_of_the_mean_size": 45.6, "mean_absolute_difference_in_changes_between_members_as_percent_of_their_mean_size": 1.5}, "B2GP-PLYP-D3(BJ) against ωB97M-V": {"on_each_member's_sign": {"agree": 6, "disagree": 0}, "on_each_pair's_order": {"agree": 15, "disagree": 0}, "mean_difference": 0.247, "mean_absolute_difference_as_percent_of_the_mean_size": 23.2, "mean_absolute_difference_in_changes_between_members_as_percent_of_their_mean_size": 5.6}, "CCSD(T) against ωB97M-V": {"on_each_member's_sign": {"agree": 6, "disagree": 0}, "on_each_pair's_order": {"agree": 15, "disagree": 0}, "mean_difference": 0.15, "mean_absolute_difference_as_percent_of_the_mean_size": 14.1, "mean_absolute_difference_in_changes_between_members_as_percent_of_their_mean_size": 2.9}}}, {"quantity": "the threshold at 0 K of dissociative ionisation, in eV", "methods_and_checks": ["A threshold is the least energy that an electron has to bring for the parts at rest, with no barrier or resonance calculated, and a negative one means that the step gives out energy. Single points in PySCF, in a triple-zeta basis with diffuse functions (quadruple zeta for CCSD(T)), on ωB97X-D3(BJ) structures, with a shared spin–orbit shift and, unless the value is vertical, zero-point energy. A member may never have been made. Each ion has the lowest form that any start reached. Other isomers weren't searched for, and may lie lower. The check that follows covers only the members that are marked as within it. On 16 measured thresholds of dissociative ionisation (of halomethanes, three hydrides and three carbonyls), ωB97M-V is off by a mean of 0.25 eV (2.1%), which passes the limit of 3% that was set beforehand, as do its trends."], "members": [{"member": "e⁻ + AlHBr → AlBr⁺ + H + 2 e⁻ (X = H)", "ωB97M-V": 10.45, "PBE0-D3(BJ)": 10.5, "r²SCAN-D4": 10.56, "B2GP-PLYP-D3(BJ)": 10.43, "CCSD(T)": 10.57}, {"member": "e⁻ + AlMeBr → AlBr⁺ + CH3 + 2 e⁻ (X = Me)", "ωB97M-V": 10.44, "PBE0-D3(BJ)": 10.52, "r²SCAN-D4": 10.41, "B2GP-PLYP-D3(BJ)": 10.39, "CCSD(T)": 10.5}, {"member": "e⁻ + AlFBr → AlBr⁺ + F + 2 e⁻ (X = F)", "ωB97M-V": 13.55, "PBE0-D3(BJ)": 13.56, "r²SCAN-D4": 13.72, "B2GP-PLYP-D3(BJ)": 13.6, "CCSD(T)": 13.72}, {"member": "e⁻ + AlClBr → AlBr⁺ + Cl + 2 e⁻ (X = Cl)", "ωB97M-V": 11.97, "PBE0-D3(BJ)": 12.08, "r²SCAN-D4": 12.15, "B2GP-PLYP-D3(BJ)": 11.96, "CCSD(T)": 12.04}, {"member": "e⁻ + AlBr2 → AlBr⁺ + Br + 2 e⁻ (X = Br)", "ωB97M-V": 11.23, "PBE0-D3(BJ)": 11.44, "r²SCAN-D4": 11.52, "B2GP-PLYP-D3(BJ)": 11.31, "CCSD(T)": 11.36}, {"member": "e⁻ + AlBrI → AlBr⁺ + I + 2 e⁻ (X = I)", "ωB97M-V": 10.46, "PBE0-D3(BJ)": 10.72, "r²SCAN-D4": 10.74, "B2GP-PLYP-D3(BJ)": 10.59, "CCSD(T)": 10.58}], "agreement": {"margin": 0.05, "all methods": {"on_each_member's_sign": {"agree": 6, "disagree": 0}, "on_each_pair's_order": {"agree": 12, "disagree": 0, "too_close_to_tell": 3}}, "PBE0-D3(BJ) against ωB97M-V": {"on_each_member's_sign": {"agree": 6, "disagree": 0}, "on_each_pair's_order": {"agree": 12, "disagree": 0, "too_close_to_tell": 3}, "mean_difference": 0.12, "mean_absolute_difference_as_percent_of_the_mean_size": 1.1, "mean_absolute_difference_in_changes_between_members_as_percent_of_their_mean_size": 8.4}, "r²SCAN-D4 against ωB97M-V": {"on_each_member's_sign": {"agree": 6, "disagree": 0}, "on_each_pair's_order": {"agree": 12, "disagree": 0, "too_close_to_tell": 3}, "mean_difference": 0.167, "mean_absolute_difference_as_percent_of_the_mean_size": 1.6, "mean_absolute_difference_in_changes_between_members_as_percent_of_their_mean_size": 10.2}, "B2GP-PLYP-D3(BJ) against ωB97M-V": {"on_each_member's_sign": {"agree": 6, "disagree": 0}, "on_each_pair's_order": {"agree": 12, "disagree": 0, "too_close_to_tell": 3}, "mean_difference": 0.03, "mean_absolute_difference_as_percent_of_the_mean_size": 0.5, "mean_absolute_difference_in_changes_between_members_as_percent_of_their_mean_size": 6.0}, "CCSD(T) against ωB97M-V": {"on_each_member's_sign": {"agree": 6, "disagree": 0}, "on_each_pair's_order": {"agree": 12, "disagree": 0, "too_close_to_tell": 3}, "mean_difference": 0.112, "mean_absolute_difference_as_percent_of_the_mean_size": 1.0, "mean_absolute_difference_in_changes_between_members_as_percent_of_their_mean_size": 3.5}}}, {"quantity": "the threshold at 0 K of dissociative attachment, with the electron on what remains, in eV", "methods_and_checks": ["A threshold is the least energy that an electron has to bring for the parts at rest, with no barrier or resonance calculated, and a negative one means that the step gives out energy. Single points in PySCF, in a triple-zeta basis with diffuse functions (quadruple zeta for CCSD(T)), on ωB97X-D3(BJ) structures, with a shared spin–orbit shift and, unless the value is vertical, zero-point energy. A member may never have been made. Each ion has the lowest form that any start reached. Other isomers weren't searched for, and may lie lower. Thresholds of attachment aren't checked against measurements."], "members": [{"member": "e⁻ + AlHBr → AlBr⁻ + H (X = H)", "ωB97M-V": 1.22, "PBE0-D3(BJ)": 1.16, "r²SCAN-D4": 1.31, "B2GP-PLYP-D3(BJ)": 1.25, "CCSD(T)": 1.22}, {"member": "e⁻ + AlMeBr → AlBr⁻ + CH3 (X = Me)", "ωB97M-V": 1.21, "PBE0-D3(BJ)": 1.18, "r²SCAN-D4": 1.16, "B2GP-PLYP-D3(BJ)": 1.22, "CCSD(T)": 1.15}, {"member": "e⁻ + AlFBr → AlBr⁻ + F (X = F)", "ωB97M-V": 4.32, "PBE0-D3(BJ)": 4.22, "r²SCAN-D4": 4.48, "B2GP-PLYP-D3(BJ)": 4.43, "CCSD(T)": 4.38}, {"member": "e⁻ + AlClBr → AlBr⁻ + Cl (X = Cl)", "ωB97M-V": 2.74, "PBE0-D3(BJ)": 2.73, "r²SCAN-D4": 2.9, "B2GP-PLYP-D3(BJ)": 2.78, "CCSD(T)": 2.7}, {"member": "e⁻ + AlBr2 → AlBr⁻ + Br (X = Br)", "ωB97M-V": 2.0, "PBE0-D3(BJ)": 2.1, "r²SCAN-D4": 2.27, "B2GP-PLYP-D3(BJ)": 2.14, "CCSD(T)": 2.02}, {"member": "e⁻ + AlBrI → AlBr⁻ + I (X = I)", "ωB97M-V": 1.23, "PBE0-D3(BJ)": 1.38, "r²SCAN-D4": 1.49, "B2GP-PLYP-D3(BJ)": 1.42, "CCSD(T)": 1.24}], "agreement": {"margin": 0.05, "all methods": {"on_each_member's_sign": {"agree": 6, "disagree": 0}, "on_each_pair's_order": {"agree": 12, "disagree": 0, "too_close_to_tell": 3}}, "PBE0-D3(BJ) against ωB97M-V": {"on_each_member's_sign": {"agree": 6, "disagree": 0}, "on_each_pair's_order": {"agree": 12, "disagree": 0, "too_close_to_tell": 3}, "mean_difference": 0.00833, "mean_absolute_difference_as_percent_of_the_mean_size": 3.5, "mean_absolute_difference_in_changes_between_members_as_percent_of_their_mean_size": 8.4}, "r²SCAN-D4 against ωB97M-V": {"on_each_member's_sign": {"agree": 6, "disagree": 0}, "on_each_pair's_order": {"agree": 12, "disagree": 0, "too_close_to_tell": 3}, "mean_difference": 0.148, "mean_absolute_difference_as_percent_of_the_mean_size": 7.8, "mean_absolute_difference_in_changes_between_members_as_percent_of_their_mean_size": 10.1}, "B2GP-PLYP-D3(BJ) against ωB97M-V": {"on_each_member's_sign": {"agree": 6, "disagree": 0}, "on_each_pair's_order": {"agree": 12, "disagree": 0, "too_close_to_tell": 3}, "mean_difference": 0.0867, "mean_absolute_difference_as_percent_of_the_mean_size": 4.1, "mean_absolute_difference_in_changes_between_members_as_percent_of_their_mean_size": 6.2}, "CCSD(T) against ωB97M-V": {"on_each_member's_sign": {"agree": 6, "disagree": 0}, "on_each_pair's_order": {"agree": 12, "disagree": 0, "too_close_to_tell": 3}, "mean_difference": -0.00167, "mean_absolute_difference_as_percent_of_the_mean_size": 1.5, "mean_absolute_difference_in_changes_between_members_as_percent_of_their_mean_size": 3.8}}}]}